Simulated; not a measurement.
{"formula": "Sc3Ir4Ga", "space_group": "Pmmm", "property": "electric field gradients and quadrupole couplings", "method": {"name": "r²SCAN", "program": "dft", "known_error": "These runs use's own PAW data, which differ from the ground state's."}, "notes": ["The gradients are for atoms at rest. Vzz is the tensor's principal value of largest size. A coupling is the size of eQVzz/h, for the isotope's tabulated quadrupole moment Q (Stone, IAEA, INDC(NDS)-0833, 2021). A site's number counts its element's sites in the structure's order.", "Spin–orbit coupling is left out, which can move the gradients at and beside Ir. In our tests it moved some heavy elements' by next to nothing, and Bi's in Bi₂Se₃ by over half."], "caution": "Some of these results are doubtful; see the notes after them.", "structure": {"cell": {"a": 3.222, "b": 4.429, "c": 8.858}, "sites": [["Sc", "1a", 0, 0, 0], ["Sc", "2r", 0, 0.5, 0.2573], ["Ir", "1f", 0.5, 0.5, 0], ["Ir", "1h", 0.5, 0.5, 0.5], ["Ir", "2s", 0.5, 0, 0.2595], ["Ga", "1c", 0, 0, 0.5]], "relaxed_in": "r²SCAN", "starting_structure": "a calculated one from the Alexandria database"}, "values": {"sites": {"Sc1": {"Vzz_1e21_V_per_m2": -0.41, "asymmetry": 0.34, "isotope": "45Sc", "quadrupole_coupling_size_MHz": 2.16, "highest_NQR_line_MHz": 0.457}, "Sc2": {"Vzz_1e21_V_per_m2": -0.68, "asymmetry": 0.54, "isotope": "45Sc", "quadrupole_coupling_size_MHz": 3.63, "highest_NQR_line_MHz": 0.754}, "Ir1": {"Vzz_1e21_V_per_m2": 4.85, "asymmetry": 0.55, "Vzz_axis": "along a", "isotope": "191Ir", "quadrupole_coupling_size_MHz": 95.8, "highest_NQR_line_MHz": 50.3}, "Ir2": {"Vzz_1e21_V_per_m2": 12.0, "asymmetry": 0.88, "Vzz_axis": "along a", "isotope": "191Ir", "quadrupole_coupling_size_MHz": 236, "highest_NQR_line_MHz": 133}, "Ir3": {"Vzz_1e21_V_per_m2": 8.45, "asymmetry": 0.9, "Vzz_axis": "along a", "isotope": "191Ir", "quadrupole_coupling_size_MHz": 167, "highest_NQR_line_MHz": 94.0}, "Ga": {"Vzz_1e21_V_per_m2": 2.82, "asymmetry": 0.73, "isotope": "69Ga", "quadrupole_coupling_size_MHz": 11.6, "highest_NQR_line_MHz": 6.32}}}, "ground_state": {"method": "r²SCAN", "program": "dft", "energy_above_hull_meV_per_atom": 26, "magnetic_order": "none"}, "notes_on_the_results": {"notes": ["By Löwdin's projections in the DFT code, Ir1's d orbitals hold 8.09 electrons, and dxy + dx²−y² − (dxz + dyz)/2 − dz² is −0.03, with z along the axis of Vzz; Ir2's d orbitals hold 8.13 electrons, and dxy + dx²−y² − (dxz + dyz)/2 − dz² is −0.04, with z along the axis of Vzz; Ir3's d orbitals hold 8.11 electrons, and dxy + dx²−y² − (dxz + dyz)/2 − dz² is −0.01, with z along the axis of Vzz. These counts move charge from anions to cations, so they compare only between sites with like neighbours, and to about 0.03 electron. A positive imbalance makes Vzz more positive, but uneven p orbitals, which aren't counted, often outweigh it.", "The gradient at Ir1, Ir2 and Ir3 is less sure than the known error says.", "At Sc1, Sc2 and Ga, a coarser mesh of k-points may change the gradient by up to a quarter, or by 0.04 × 10²¹ V/m² where it is small.", "Where the asymmetry is near 1, Vzz's sign and axis say little.", "The remaining notes are on the crystal's structure and ground state.", "Another structure of this formula, one built by analogy with a form of Sc₃Rh₄Ga, in space group R-3m, lies 11 meV per atom below the crystal."]}, "run_times": {"this_property": ["r²SCAN single point with electric field gradients (8 atoms, 3,136 k-points): 3.0 min on 4 vCPUs (Intel Xeon).", "r²SCAN single point with electric field gradients on a coarser k-mesh as a check (8 atoms, 1,400 k-points): 63 s on 4 vCPUs (Intel Xeon).", "r²SCAN single point (8 atoms, 704 k-points): 36 s on 4 vCPUs (AMD EPYC).", "Together these used 19 vCPU-minutes."]}}